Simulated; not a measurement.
{"formula": "Cr3Rh", "space_group": "Pm-3n", "property": "magnetocrystalline anisotropy and orbital moments", "method": {"name": "r²SCAN with spin–orbit coupling, in the projected form, by second variation, summed by tetrahedra, without the spins' canting", "program": "dft", "known_error": "On 20 ferromagnetic metals in our tests, given their measured structures and orders, it had the measured easy direction for 16 and the anisotropy constant within a factor of two for 10, but another order can reverse its sign. r²SCAN has no unique form for spins that can tilt. On 60 random magnets with small cells, in the DFT code but with smearing, older PAW data and coarser k-meshes, the spin–orbit part in its multicollinear form, which we trust less, differed from the projected form's by a median of 21%, and had the other sign for 6."}, "notes": ["The anisotropy is for 0 K, and includes the dipolar energy. We haven't tested the orbital moments against measurements.", "The remaining notes are on the crystal's structure and ground state.", "r²SCAN puts the magnetic metals Cr, Fe and Co too low in energy beside many of their compounds, so one that has been made can seem unstable, most of all where that element is among its competing phases.", "r²SCAN can give a metal moments that are too large, or that the real one lacks, and can choose the wrong order."], "caution": "The crystal's structure or ground state is in some doubt; see the notes after the results.", "values": {"anisotropy_constant_MJ_per_m3": -2.27, "anisotropy_energy_meV_per_magnetic_atom": -0.25, "easy_plane_at_right_angles_to": "[1 −1 −1]", "direction_is_clear_of_the_k_point_error": true, "orbital_moments_μB": {"spins along [1 −1 −1]": {"Cr": -0.008}, "spins along [110]": {"Cr": -0.008}}}, "structure": {"cell": {"a": 4.747}, "sites": [["Cr", "6c", 0.25, 0, 0.5], ["Rh", "2a", 0, 0, 0]], "relaxed_in": "r²SCAN", "starting_structure": "a calculated one from the Materials Project"}, "ground_state": {"method": "r²SCAN", "program": "dft", "energy_above_hull_meV_per_atom": 142, "magnetic_order": "antiferromagnetic"}, "notes_on_the_results": {"notes": ["In the calculated order, spins are opposed in all of the Cr–Cr pairs at 2.37 Å and in half at 2.91 Å. The real crystal's pattern can be another.", "Spin–orbit coupling is added to the collinear state by second variation. In r²SCAN the spin moments within atomic spheres are Cr ±2.42 μB.", "The spins lie in the plane at right angles to [1 −1 −1]. Along [1 −1 −1] they cost 0.253 meV per magnetic atom more, so K = −2.27 MJ/m³, to within about 0.11 from the k-points and how they are summed. The order has less symmetry than the crystal, and these directions are for one of its domains.", "In meV per magnetic atom, the energy along [110] less that along [1 −1 −1] is made of −0.276 from spin–orbit coupling in second variation with smearing, +0.003 from removing the smearing and +0.020 from the dipolar fields between the atoms (without a sample's shape). Half the change in each element's spin–orbit energy is Cr −0.007, Rh −0.261. That splits what two elements cause together equally between them, and would add up to the first part if second order were exact.", "Orbital moments are means over a site's atoms, projected on orthogonalised (Löwdin) atomic orbitals, in second variation, and positive where parallel to the atom's spin.", "The dipolar part is summed over the spin density of the run without spin–orbit coupling. It leaves out each atom's field on itself, taking an atom to be all the points that lie nearest to it. With touching spheres as the atoms, it would be +0.021 meV per magnetic atom, in place of +0.020.", "In its projected form, r²SCAN sees the spin density only along the direction that is being tested, so a tilt of the spins away from that direction has no exchange field. Symmetry lets the spins cant when they lie along some of these directions. The projected form leaves out the energy of that canting, which can exceed the whole anisotropy, and reverse its sign.", "The finest k-mesh has 4,000 points. The directions' energies are summed on it by tetrahedra, which have no smearing but converge more slowly with the k-mesh. The density, the spin and orbital moments and the elements' shares have a Gaussian smearing of 0.1 eV. The PAW data and the cutoff, of 528 eV, are the defaults of the DFT code.", "The remaining notes are on the crystal's structure and ground state.", "In its magnetic order, a distortion strains the crystal by up to 1.1%, which is averaged out in the structure that is given."]}, "run_times": {"this_property": ["r²SCAN single point (8 atoms, 500 k-points, spin-polarised): 60 s on 4 vCPUs (Intel Xeon).", "NumPy and SciPy, dipolar sum over the spin density: 6 s on 4 vCPUs (Intel Xeon).", "r²SCAN single point with force-theorem magnetic anisotropy, continued from the converged state (8 atoms, 500 k-points, 4,000-point k-mesh for the non-self-consistent bands, spin-polarised): 12 min on 4 vCPUs (Intel Xeon).", "Together these used 52 vCPU-minutes."]}}